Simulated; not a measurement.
{"reaction": "SnMe3(OSiMe3) → SnMe3 + OSiMe3", "what": "Loss of OSiMe3 from trimethyl(trimethylsiloxo)tin as a radical, in the gas", "ligands": {"Me": "methyl", "OSiMe3": "trimethylsiloxo"}, "about": "Each species is calculated as one uncharged molecule in vacuum, in its lowest form found, whatever its form in a real solid, liquid or vapour. Molecules are chosen to fill series, and some have never been made.", "series": ["Loss of OSiMe3 from MMe3(OSiMe3) as a radical, in the gas", "Loss of X from SnMe3X as a radical, in the gas", "Loss of OSiMe3 from Sn(OSiMe3)Z3 as a radical, in the gas"], "method": {"program": "The DFT code, in Gaussian basis sets, with all electrons and scalar relativity (X2C).", "structures": "Shapes, conformers and spins were searched with the learned potential OrbMol-v2. The lowest few of each spin were then relaxed in PBE0-D3(BJ), which also gave the harmonic vibrations. That used x2c-TZVPPall on C and H, and the energies' basis on other atoms.", "energies": "Single points on those structures, each with a search for lower electronic states, in x2c-TZVPPall (quadruple zeta from K on) with added diffuse functions, and with no counterpoise correction. Open shells are unrestricted, and so is a singlet where that lowers it. Each species has the spin that is lowest in ωB97M-V, which is the main method. ωB97M(2) is a double hybrid.", "CCSD(T)": "On restricted Hartree–Fock orbitals, in x2c-TZVPPall, plus MP2's change on going to x2c-QZVPPall with added diffuse functions. Hf to Hg instead have cc-pwCVTZ-PP and cc-pwCVQZ-PP, with core potentials. The valence is correlated, with any shells just under it, and the rest is frozen. It isn't extrapolated to a complete basis.", "thermal_terms": "An ideal gas at 1 bar, of rigid rotors with PBE0-D3(BJ)'s unscaled harmonic vibrations. The entropy of modes under about 100 cm⁻¹ is damped by Grimme's formula. Only one conformer counts, so entropies and free energies of floppy molecules are rough. All the methods share these terms, and the spin–orbit shift.", "charges_and_bond_orders": "Intrinsic charges and spin populations come from the DFT code's own form of intrinsic atomic orbitals, and bond orders are Wiberg–Mayer indices in similar orbitals.", "spin_orbit_coupling": "Its shift is that of self-consistent two-component PBE0, in a triple-zeta basis with spin–orbit core potentials on heavy atoms. A light degenerate radical has its first-order lowering instead, and a free F, Cl or Br atom has its hydride's shift plus that lowering (an atom's from the DFT code's built-in PBE atom)."}, "check_against_measurements": "This reaction counts as unchecked, as the check had too few cases like it. On 36 measured main-group bond enthalpies (nearly all to H, halogens or alkyls, and none of them to Ga or In), ωB97M-V is off by a mean of 10 kJ/mol (3.1%), and passes the marks that were set beforehand.", "check_of_the_search": "Of 139 random reactions that were searched again, with 2.5 times the effort and other random starts, 0 of 263 species and 2 of 32 saddles came out over 4 kJ/mol lower. The largest fall in a barrier was 41 kJ/mol (13%). The reaction enthalpies moved by a mean of 0.1 kJ/mol (0.04%). That leaves out 1 whose repeat hadn't ended.", "products_less_reactants": {"enthalpy_at_298_K_kJ_per_mol": {"ωB97M-V": 421.6, "PBE0-D3(BJ)": 405.3, "r²SCAN-D4": 398.4, "ωB97M(2)": 430.8, "CCSD(T)": 433.8}, "agreement": "The 5 values agree on its sign. They span 35 kJ/mol, or 8% of ωB97M-V's.", "its_parts_kJ_per_mol": {"ωB97M-V electronic energy": 431.6, "spin–orbit shift": -1.1, "PBE0-D3(BJ) zero-point energy": -9.7, "heating to 298 K": 0.8}, "PBE0-D3(BJ)_entropy_at_298_K_J_per_mol_K": 178, "ωB97M-V_Gibbs_energy_at_1_bar_kJ_per_mol": {"298 K": 368, "500 K": 330, "700 K": 291}, "D3(BJ)_dispersion's_part_of_PBE0's_value_kJ_per_mol": 16.7}, "the_broken_bond_in_PBE0-D3(BJ)": {"ligand": "OSiMe3", "distances_Å": {"Sn–O": 1.976}, "bond_order": 0.68, "relaxed_force_constant_N_per_m": 299, "ligand's_intrinsic_charge_e": -0.53, "ligand's_Bader_charge_e": -0.7, "electronic_energy_to_part_the_unrelaxed_fragments_kJ_per_mol": 429, "their_relaxation_afterwards_kJ_per_mol": {"the rest": -8, "the ligand": -6}}, "ceilings_on_the_rate": {"method": "A rough ceiling, as no path was searched: the equilibrium constant, times the rate at which the two products would rejoin if every collision of hard spheres 5 Å across did so, and at most kT/h. A barrier to rejoining, a change of spin or the need to line up makes the real rate lower, perhaps by powers of ten. It's the forward rate alone, in the high-pressure limit, so a small molecule at a reactor's pressure can be far slower, and a surface far faster. The rates aren't checked against measurements, and an error of 10 kJ/mol changes one 8-fold at 300 °C. The methods share their entropies, whose error can be tenfold too, and isn't in the spread.", "200 °C": {"log10_of_the_rate_per_s": {"ωB97M-V": -27.3, "PBE0-D3(BJ)": -25.5, "r²SCAN-D4": -24.7, "ωB97M(2)": -28.3, "CCSD(T)": -28.6}, "spread_across_methods_in_powers_of_ten": 3.9, "in_ωB97M-V": {"set_by": "the products' parting", "ΔH_kJ_per_mol": 420, "log10_of_the_prefactor_of_exp(−ΔH/RT)_per_s": 19.1}}, "300 °C": {"log10_of_the_rate_per_s": {"ωB97M-V": -19.1, "PBE0-D3(BJ)": -17.6, "r²SCAN-D4": -17.0, "ωB97M(2)": -20.0, "CCSD(T)": -20.2}, "spread_across_methods_in_powers_of_ten": 3.2, "in_ωB97M-V": {"set_by": "the products' parting", "ΔH_kJ_per_mol": 419, "log10_of_the_prefactor_of_exp(−ΔH/RT)_per_s": 19.0}}, "400 °C": {"log10_of_the_rate_per_s": {"ωB97M-V": -13.4, "PBE0-D3(BJ)": -12.1, "r²SCAN-D4": -11.6, "ωB97M(2)": -14.1, "CCSD(T)": -14.3}, "spread_across_methods_in_powers_of_ten": 2.8, "in_ωB97M-V": {"set_by": "the products' parting", "ΔH_kJ_per_mol": 417, "log10_of_the_prefactor_of_exp(−ΔH/RT)_per_s": 19.0}}}, "species": [{"species": "SnMe3(OSiMe3)", "name": "trimethyl(trimethylsiloxo)tin", "formula": "C6H18OSiSn", "spin": "singlet", "starts_relaxed": {"by the learned potential": 32, "by DFT, until clearly higher": 3}, "in_PBE0-D3(BJ)": {"bonds_to_the_centre": [{"ligand": "Me", "count": 3, "distances_Å": {"Sn–C": 2.132}, "bond_order": 0.88, "relaxed_force_constant_N_per_m": 222, "ligand's_intrinsic_charge_e": -0.28}, {"ligand": "OSiMe3", "count": 1, "distances_Å": {"Sn–O": 1.976}, "bond_order": 0.68, "relaxed_force_constant_N_per_m": 299, "ligand's_intrinsic_charge_e": -0.53}], "angles_degrees": {"C–Sn–C": [113, 114], "C–Sn–O": [103, 105, 106]}, "centre's_charge_e": {"intrinsic": 1.38, "Bader": 1.83}, "dipole_moment_D": 2.0, "highest_filled_level_eV": -7.35, "orbital_gap_eV": 6.87, "zero_point_energy_kJ_per_mol": 585.3, "entropy_at_298_K_J_per_mol_K": 562, "strongest_harmonic_infrared_bands_[cm⁻¹,km/mol]": [[543, 57], [779, 185], [852, 213], [984, 538], [1270, 132]], "atoms_Å": "Sn 0.000 0.000 0.000; C -1.810 -1.123 0.108; H -1.736 -1.910 0.858; H -2.014 -1.575 -0.862; H -2.634 -0.459 0.367; C 0.431 1.112 1.778; H -0.408 1.767 2.012; H 1.322 1.721 1.628; H 0.602 0.441 2.620; C 1.673 -1.121 -0.719; H 1.888 -1.964 -0.062; H 1.451 -1.498 -1.717; H 2.551 -0.479 -0.771; C 2.187 2.599 -1.754; Si 0.317 2.736 -1.862; C -0.182 3.093 -3.626; C -0.245 4.138 -0.753; O -0.384 1.334 -1.406; H 2.669 3.526 -2.078; H 2.518 2.402 -0.731; H 2.559 1.791 -2.389; H -1.268 3.171 -3.711; H 0.252 4.031 -3.980; H 0.149 2.293 -4.293; H -1.332 4.236 -0.775; H 0.054 3.967 0.284; H 0.185 5.091 -1.070"}}, {"species": "SnMe3", "name": "trimethyltin", "formula": "C3H9Sn", "spin": "doublet", "⟨S²⟩_in_ωB97M-V": 0.752, "starts_relaxed": {"by the learned potential": 16, "by DFT, until clearly higher": 1}, "in_PBE0-D3(BJ)": {"bonds_to_the_centre": [{"ligand": "Me", "count": 3, "distances_Å": {"Sn–C": 2.164}, "bond_order": 0.91, "relaxed_force_constant_N_per_m": 194, "ligand's_intrinsic_charge_e": -0.28}], "angles_degrees": {"C–Sn–C": [108]}, "centre's_charge_e": {"intrinsic": 0.84, "Bader": 1.14}, "centre's_intrinsic_spin_population": 0.81, "dipole_moment_D": 0.38, "highest_filled_level_eV": -5.3, "orbital_gap_eV": 2.93, "zero_point_energy_kJ_per_mol": 280.2, "entropy_at_298_K_J_per_mol_K": 373, "strongest_harmonic_infrared_bands_[cm⁻¹,km/mol]": [[513, 70], [776, 134], [3052, 39], [3145, 23], [3166, 16]], "atoms_Å": "Sn 0.000 0.000 0.000; C 1.465 -0.328 1.559; H 2.473 -0.183 1.174; H 1.284 0.391 2.361; H 1.377 -1.337 1.961; C -1.965 -0.223 0.880; H -2.063 0.494 1.698; H -2.096 -1.230 1.273; H -2.740 -0.026 0.140; C 0.196 2.050 -0.667; H -0.552 2.279 -1.426; H 0.046 2.709 0.191; H 1.188 2.225 -1.080"}}, {"species": "OSiMe3", "name": "trimethylsiloxyl radical", "formula": "C3H9OSi", "smiles": "C[Si](C)(C)[O]", "spin": "doublet", "⟨S²⟩_in_ωB97M-V": 0.754}], "run_times": ["search over shapes, conformers and spins, with the learned potential OrbMol-v2, 3 runs (13 to 27 atoms): 21 to 258 s each on 4 vCPUs (AMD EPYC).", "PBE0-D3(BJ) relaxations and vibrations, in the DFT code (27 atoms): 320 s on 16 vCPUs (AMD EPYC).", "single points in four functionals, with PBE0's charges and bond orders, in the DFT code (27 atoms): 128 s on 16 vCPUs (AMD EPYC).", "PBE0-D3(BJ) relaxations and vibrations, in the DFT code, 2 runs (13 to 14 atoms): 65 to 248 s each on 4 vCPUs (AMD EPYC).", "single points in four functionals, with PBE0's charges and bond orders, in the DFT code, 2 runs (13 to 14 atoms): 90 to 102 s each on 4 vCPUs (AMD EPYC).", "PBE0 single points without and with spin–orbit coupling, in the DFT code (27 atoms): 28 s on 8 vCPUs (AMD EPYC).", "CCSD(T) in a triple-zeta basis, and MP2 in a quadruple-zeta one, in the DFT code (27 atoms): 32 s on one H200.", "PBE0 single points without and with spin–orbit coupling, in the DFT code, 2 runs (13 to 14 atoms): 35 to 49 s each on 4 vCPUs (AMD EPYC).", "CCSD(T) in a triple-zeta basis, and MP2 in a quadruple-zeta one, in the DFT code, 2 runs (13 to 14 atoms): 172 to 183 s each on 16 vCPUs (AMD EPYC).", "PBE0-D3(BJ) single points of the two unrelaxed fragments, in the DFT code (14 atoms): 15 s on 8 vCPUs (AMD EPYC)."]}